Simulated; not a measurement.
{"formula": "Ba5SrO6", "space_group": "C2/m", "property": "point defect", "of": {"defect": "Li on Sr's site"}, "method": {"name": "HSE06 supercell at one k-point, with the atoms held where r²SCAN left them after a search in PBEsol, and corrected for its size", "program": "VASP 6.6.1, with our DFT code for the band gap and the permittivities, and pydefect 0.10.1 for the correction", "known_error": "Only two deep acceptors' levels were checked, which were 0.06 and 0.13 eV deeper than measured; it binds localised holes less deeply than our study in r²SCAN, by up to 2 eV in the widest gaps."}, "notes": ["Charges from +1 to −1 were calculated, in a supercell of 48 atoms whose images lie 10.3 Å apart. There, at one mean-value k-point, away from Γ, VASP relaxed ten defect structures with PBEsol, and then, with r²SCAN, the best at each charge that the defect held. A relaxation stops, often at its first step in the second functional, once it is predicted to gain under 4 meV more in the first or 8 meV in the second, and that gain is counted. One that runs out of steps may have up to 50 meV left. The size correction (after Kumagai and Oba) uses a static permittivity of 47 to 50 by axis.", "This Li has no valence electron left to give once the defect's charge is −1, so at +1 the further holes are on the host's atoms. Only the nearest neighbours are listed, so longer bonds may be left out.", "The remaining notes are on the crystal's structure and ground state.", "The gap in r²SCAN is typically 20 to 30% too narrow, by our tests."], "caution": "Some of these results are doubtful; see the notes after them.", "values": {"host_band_gap_eV": 3.48, "stable_charges": null, "transition_levels": [{"charges": "+1/-1", "above_valence_band_eV": null, "below_conduction_band_eV": null}]}, "structure": {"cell": {"a": 6.717, "b": 11.636, "c": 6.706, "beta": 109.49}, "sites": [["Ba", "2a", 0, 0, 0], ["Ba", "4g", 0, 0.3355, 0], ["Ba", "4h", 0, 0.1672, 0.5], ["Sr", "2d", 0, 0.5, 0.5], ["O", "4i", 0.2611, 0, 0.7452], ["O", "8j", 0.2415, 0.3398, 0.7439]], "relaxed_in": "r²SCAN", "starting_structure": "a calculated one from the Alexandria database"}, "ground_state": {"method": "r²SCAN", "program": "our DFT code", "energy_above_hull_meV_per_atom": 13, "magnetic_order": "none"}, "notes_on_the_results": {"notes": ["VASP then ran HSE06 on three of the defect's structures and on the perfect cell, with the atoms held. Those are the states that were stable in r²SCAN or might become so, and the hybrid hasn't tested any other charge. The valence-band top is the perfect cell's highest level, moved by r²SCAN's step from its k-point to the true top, and the gap of 3.5 eV is HSE06's by our DFT code.", "The study in r²SCAN has these doubts. A hole traps itself beside it by 0.39 eV, and in the perfect crystal by 0.25 eV, so the defect hardly binds it, and the energy and levels at a charge of 0 aren't counted. The hybrid ran only on its structures, so a level beside a charge of 0 isn't settled here either.", "As the Fermi level rises through the gap, the defect's charge seems to go from +1 to −1. (+1/−1) isn't settled: at a charge of 0, the study in r²SCAN, with self-interaction taken out, traps its hole, and the hybrid binds it less than that study does, and by under 0.6 eV if at all, on a structure from that study. Whatever that state's energy, the charges +1 and −1 cross 0.38 eV above the valence-band top and 3.09 eV below the conduction-band bottom, so the acceptor level is at least that deep. The charge of +1 may not be stable at all, since the state at a charge of 0 may lie lower.", "Counting from the valence-band top, the study from r²SCAN's energies, in the same gap, has (+1/0) at 0.28 eV; (0/−1) at 0.39 eV. That study's energy at a charge of 0 isn't plain r²SCAN's, whose self-interaction tends to spread a carrier. The trapped hole's energy is taken from its orbital, as calculated in the same structure without that carrier. Not all of that study's levels are settled.", "At a charge of −1, it has 3 O at 2.13 to 2.20 Å, where Sr had 6 O at 2.65 Å (of which 3 O are now 3.58 to 3.62 Å away), and lies 0.9 Å off the site. At a charge of +1, it has 4 O at 1.92 to 2.67 Å, where Sr had 6 O at 2.65 Å (of which 2 O are now 2.96 to 3.07 Å away), and lies 0.3 Å off the site, and one O atom has moved 1.3 Å towards the defect's site, and two O have formed a bond of 1.54 Å.", "At a charge of +1, HSE06 leaves a force of 0.7 eV/Å, net of any in the perfect cell, on an atom, so that state might gain up to some tenths of an eV by relaxing. With self-interaction taken out, the study in r²SCAN traps a hole 0.39 eV from the valence-band top, at a charge of 0. Methods can differ by half an eV or more on such a carrier, even on one structure.", "These further numbers aren't settled. A state at a charge of 0 isn't counted, since a carrier is bound less than in r²SCAN with its self-interaction taken out. If it is counted, then by HSE06's own states, at +1, 0 and −1, the metastable (0/−1) lies 0.20 eV above the valence-band top.", "HSE06 often makes so wide a gap too narrow, by a few tenths of an eV or, in the widest, by over 2 eV, so levels may lie further from one edge or both than is given, and one just inside the true gap may be missed."]}, "run_times": {"this_property": ["Our DFT code, r²SCAN single point (12 atoms, 36 k-points): 8 s on 4 vCPUs (Intel Xeon 6975P-C).", "Our DFT code, HSE06 single point with band energies (12 atoms, 36 k-points, bands at 1 k-point): 40 s on 16 vCPUs (AMD EPYC).", "Our DFT code, r²SCAN single point with band energies (12 atoms, 100 k-points, bands at 4 k-points): 15 s on 4 vCPUs (Intel Xeon Platinum 8124M).", "Our DFT code, r²SCAN DFPT Γ-point phonons, permittivity and Born charges with their ground state (12 atoms, 4×4×4 k-mesh, further k-points of its own for the field's response): 95 s on 4 vCPUs (Intel Xeon 6975P-C).", "pydefect, finite-size charge corrections, 16 runs: 2 to 3 s each on 4 vCPUs (AMD EPYC), summing to 33 s.", "Its runs, timed or not, include those on the perfect crystal, and the semilocal search for the defect's structures."]}}